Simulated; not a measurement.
{"formula": "Ca2Au3", "space_group": "Immm", "property": "plasma frequency and Fermi velocity", "method": {"name": "r²SCAN", "program": "The DFT code and BoltzTraP2 26.3.1", "known_error": "In our tests on 28 metals, its plasma frequencies missed the measured ones by 13% in the median and were mostly too high, most of all in the magnets Fe and FeSn, at 1.7 and 2.6 times the measured."}, "notes": ["BoltzTraP2 interpolated the bands from 1976 irreducible k-points. The sums over the Fermi surface are at 300 K, without spin–orbit coupling. The plasma frequency is Drude's, unscreened. All electrons are taken to have one mean free path λ, which isn't calculated. Correlations that make electrons heavier are left out."], "values": {"plasma_frequency_eV": 5.1, "rms_fermi_velocity_1e5_m_per_s": 7.72, "resistivity_times_mean_free_path_1e-16_ohm_m2": 15.7, "lowest_plasma_frequency_eV": 4.58, "highest_plasma_frequency_eV": 5.94, "resistivity_times_mean_free_path_along_best_axis_1e-16_ohm_m2": 12.0, "resistivity_times_mean_free_path_along_worst_axis_1e-16_ohm_m2": 21.3}, "structure": {"cell": {"a": 4.223, "b": 6.626, "c": 8.258}, "sites": [["Ca", "4i", 0, 0, 0.2842], ["Au", "2b", 0, 0.5, 0.5], ["Au", "4g", 0, 0.2905, 0]], "relaxed_in": "r²SCAN", "starting_structure": "a calculated one from the Alexandria database"}, "ground_state": {"method": "r²SCAN", "program": "dft", "energy_above_hull_meV_per_atom": 12, "magnetic_order": "none"}, "notes_on_the_results": {"notes": ["The plasma frequency is 5.94 eV along b, 4.68 along a and 4.58 along c, with a root mean square of 5.10. On their own k-mesh, these sums have 0.39 states per eV and atom at the Fermi level.", "The resistivity times λ is 12.0 × 10⁻¹⁶ Ω m² along b, 16.6 along a and 21.3 along c, with a harmonic mean of 15.7."]}, "run_times": {"this_property": ["r²SCAN single point with band energies, 5 runs (5 atoms, 360 k-points): from 16 s (bands at 112 k-points) to 38 s (bands at 320 k-points) on 4 vCPUs (AMD EPYC), summing to 2.3 min.", "r²SCAN single point with band energies, 3 runs (5 atoms, 360 k-points): from 13 s (bands at 766 k-points) to 19 s (bands at 988 k-points) on 16 vCPUs (AMD EPYC), summing to 47 s.", "BoltzTraP2, band interpolation and Boltzmann transport, 4 runs (5 atoms, 4 bands): from 7 s (283 irreducible k-points) to 32 s (1,976 irreducible k-points) on 4 vCPUs (AMD EPYC), summing to 57 s.", "Together these used 26 vCPU-minutes."]}}